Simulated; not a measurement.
{"material": "amorphous SiO₂/largely crystalline HfO₂ with an oxide layer of 50% Be and 50% Mg, at 10.9×10¹⁴ cations/cm²", "family": "thinner and thicker dipole layers between amorphous silica and largely crystalline hafnia", "design": {"dopant": "Be", "codopant": "Mg", "share": 50, "cations": 12}, "added_cations_1e14_per_cm2": {"Be": 5.44, "Mg": 5.44}, "method": "Learned potentials made this structure. NEP89 quenched the two films, and PET-MAD relaxed them, and then, with every mass set to 25 u, melted the middle of the stack at 5000 K, held it at 3200 K for 4.5 ps, cooled it to 1400 K in 9 ps and then to 100 K, and relaxed it. r²SCAN at 500 eV (PAW, Γ point, dipole correction) then relaxed it for up to 12 steps, towards 0.12 eV/Å. Atoms tagged 0 stayed where the potentials put them, and those tagged 2 moved as one body. The undoped stacks' and crystalline oxides' values were calculated beforehand in the DFT code, with the same PAW files. A threshold shift is the vacuum step of a blank, which is the same stack with a layer of HfO₂, less this stack's. The blank's layer has as many cations as this one. What HSE06 adds to the blank is taken from a blank with eight. No cell was tested for whether bonds still join the silica to the hafnia.", "check_against_measurements": "At this dose the method failed its check. With La, Al and Y, mean shifts from the blank were 0.37 V off, where predicting no shift gives 0.29, though the three came out in the measured order. From the stack with no layer, which wasn't the check's zero, they were 0.20 V off. The measured values were interpolated or scaled from other doses, and the other elements and quantities are unchecked at this one. No measured shift was compared for Be. Measured with Mg alone, in other stacks: −0.2 V (Ritzenthaler et al., ICICDT 2015) and −0.5 V (Sato et al., VLSI Symposium 2008), both at unknown doses.", "limits": "There is no silicon channel, gate metal or fixed charge, and the layer was put at the interface by hand. The potentials have no explicit long-range electrostatics. PET-MAD's energies favour large dipoles more than r²SCAN's do, so it probably exaggerates differences between layers. The slab's free faces can set its gap. The melt's height is fixed by an assumed volume for each oxide, which the added thickness mostly repeats.", "note": "This is one small glass. Its step scatters from glass to glass by 0.6 to 1.2 V, depending on the layer, so only the mean of many is a prediction. A state's shares are as the DFT code divides it among the atoms, and another division would give other shares.", "zero_of_the_shifts": "The blank only adds HfO₂ to HfO₂, which should shift nothing, yet its vacuum step lies 0.41 ± 0.05 V from that of the stack with no layer, for an unknown cause. So the zero of these shifts is unsure by about that much, and those from the blank were mostly more negative than the measured ones. This layer's mean shift is negative from the blank and positive from the stack with no layer, so the calculation doesn't show which way it moves a threshold.", "threshold_shift_of_all_cells_V": {"mean": -0.399, "standard_error": 0.084, "cells": 128, "mean_from_the_stack_with_no_layer": 0.011}, "r2SCAN": {"vacuum_step_hafnia_less_silica_eV": -1.511, "slab_gap_eV": 3.994, "highest_filled_state_shares": {"Si": 0.01, "O": 0.94, "Hf": 0.01, "Mg": 0.01, "Be": 0.03}, "lowest_empty_state_shares": {"Si": 0.0, "O": 0.39, "Hf": 0.6, "Mg": 0.0, "Be": 0.0}, "threshold_shift_V": -0.152, "largest_force_left_eV_per_angstrom": 0.069, "dopants": {"Be": {"effective_coordination_number": 3.41, "oxygen_bond_angstrom": 1.602, "share_of_its_oxygens_on_Si": 0.56, "share_of_its_oxygens_on_Hf": 0.44}, "Mg": {"effective_coordination_number": 4.14, "oxygen_bond_angstrom": 2.038, "share_of_its_oxygens_on_Si": 0.45, "share_of_its_oxygens_on_Hf": 0.55}}, "Si_O_Si_bridges": 41, "oxygens_on_one_Si": 14, "O_O_bonds": 0}, "structure_from_the_learned_potentials": {"cell_angstrom": [10.5, 10.5, 28.0], "elements": "Si O O Si O O O O O O O O O O Si O O O O Si O Si O Si O O O Si O O Si O Si Si O O O O O Si O O Si Si Si Si Si O O O O O O Si Si O O O Si Si Si Si O O O O O O Si Si O O O O O Hf O O Hf Hf O O O Hf Hf O Hf O Hf O O Hf O O O O O O O O O O Hf Hf O Hf O Hf Hf Hf O O Hf O O O O O O O O Hf O O O O O O Hf O O Hf O Hf Hf O Hf O Hf Hf Hf O O O O O O Mg O Be Be Mg O O O Mg O O Be Be Be Mg O Mg Be O O Mg", "tags": "011000001100101101111111010100100110011011101011111001101100001100000110122221121212221222111222221221211121111121112211121121211222111122212122111111111111111111111111", "positions_angstrom": [[5.218, 5.362, 7.785], [1.735, 6.175, 11.146], [8.375, 3.774, 9.12], [4.324, 3.213, 5.896], [1.137, 1.319, 5.711], [6.629, 0.207, 5.914], [0.399, 10.289, 7.866], [4.559, 6.758, 7.226], [2.981, 4.405, 9.684], [0.701, 1.897, 18.916], [2.836, 3.386, 5.254], [2.194, 7.564, 6.442], [0.798, 8.289, 9.826], [7.838, 1.337, 8.031], [1.902, 3.308, 9.136], [9.847, 6.063, 9.822], [4.456, 1.588, 6.024], [8.791, 8.957, 9.41], [5.979, 9.053, 9.694], [2.695, 3.158, 15.55], [5.625, 5.536, 9.291], [4.592, 9.683, 9.176], [3.761, 10.341, 10.37], [6.832, 3.313, 11.913], [0.028, 6.51, 5.293], [4.52, 5.911, 14.95], [10.154, 7.907, 7.447], [0.338, 6.986, 10.766], [5.563, 3.87, 5.02], [4.366, 4.037, 7.318], [9.414, 2.358, 13.486], [4.326, 9.26, 6.073], [7.028, 4.199, 5.721], [9.641, 4.755, 8.901], [10.056, 7.406, 12.053], [3.38, 8.829, 8.438], [7.637, 2.713, 5.93], [7.574, 9.692, 11.691], [6.853, 4.854, 11.498], [1.472, 2.885, 5.99], [4.439, 5.989, 11.408], [7.033, 7.227, 10.852], [8.112, 10.208, 13.129], [0.607, 7.782, 6.123], [3.022, 5.208, 11.136], [0.201, 0.11, 6.244], [7.453, 8.743, 10.36], [5.553, 3.273, 12.996], [3.82, 3.925, 16.507], [5.576, 5.215, 17.409], [1.486, 0.307, 11.822], [1.792, 2.91, 7.582], [9.182, 0.542, 5.933], [5.989, 5.99, 10.784], [8.083, 2.178, 9.442], [9.522, 5.233, 7.343], [6.831, 2.343, 10.591], [2.118, 1.99, 10.124], [10.381, 8.952, 8.679], [7.81, 1.194, 6.429], [5.103, 0.162, 6.466], [3.623, 8.076, 7.012], [0.407, 3.83, 9.438], [9.283, 1.45, 10.126], [5.194, 0.178, 8.073], [0.514, 9.245, 5.409], [6.644, 5.122, 7.016], [0.252, 3.848, 5.517], [9.777, 5.136, 5.756], [2.846, 0.872, 11.159], [8.119, 3.054, 12.846], [8.309, 4.967, 5.034], [7.345, 7.614, 15.645], [5.469, 8.51, 21.156], [5.47, 5.791, 20.971], [1.973, 7.045, 22.553], [1.972, 5.792, 20.971], [8.916, 3.348, 18.02], [8.98, 5.338, 18.777], [5.467, 1.79, 22.545], [6.045, 10.243, 16.905], [3.718, 0.497, 22.909], [3.7, 9.805, 19.312], [7.218, 9.628, 21.442], [0.22, 4.383, 21.459], [1.967, 3.265, 21.163], [2.252, 9.385, 15.232], [7.216, 2.937, 22.979], [8.966, 1.79, 22.547], [8.969, 3.268, 21.166], [1.751, 4.099, 14.665], [8.962, 1.639, 18.949], [9.337, 2.342, 15.106], [7.218, 8.192, 22.975], [1.963, 0.541, 20.958], [8.973, 5.796, 20.977], [8.966, 0.543, 20.958], [1.971, 8.512, 21.155], [7.339, 4.941, 14.909], [0.217, 2.936, 22.98], [5.468, 0.539, 20.957], [2.832, 4.023, 12.303], [3.719, 4.38, 21.452], [1.916, 0.242, 18.82], [10.206, 7.042, 18.511], [5.871, 6.445, 18.937], [3.721, 8.193, 22.974], [0.249, 6.768, 16.532], [1.855, 3.693, 18.513], [5.463, 3.272, 18.226], [7.669, 7.129, 18.745], [3.723, 4.262, 19.246], [5.47, 7.044, 22.554], [7.352, 9.711, 19.328], [9.672, 8.585, 16.577], [1.762, 2.5, 16.712], [7.216, 0.495, 22.914], [3.722, 5.748, 22.926], [1.708, 5.32, 17.306], [7.019, 4.626, 19.35], [4.174, 9.555, 14.818], [3.72, 9.628, 21.438], [6.832, 1.849, 18.89], [1.645, 10.231, 16.968], [7.22, 5.749, 22.932], [9.006, 0.582, 17.311], [8.97, 8.514, 21.164], [0.164, 9.735, 19.31], [9.05, 8.756, 18.451], [5.47, 3.264, 21.16], [0.227, 5.749, 22.935], [1.966, 1.79, 22.546], [0.25, 4.495, 19.397], [5.522, 0.184, 18.745], [3.593, 6.083, 16.658], [9.037, 5.543, 16.732], [0.221, 9.63, 21.44], [0.214, 0.495, 22.915], [8.972, 7.047, 22.56], [5.558, 4.201, 14.983], [7.219, 4.382, 21.457], [1.047, 8.815, 13.712], [3.717, 2.938, 22.975], [0.224, 8.193, 22.973], [3.834, 2.487, 14.54], [0.245, 2.981, 12.748], [6.424, 2.817, 16.337], [5.653, 8.565, 15.958], [4.172, 1.723, 18.373], [0.969, 10.322, 13.238], [8.07, 6.238, 15.42], [7.346, 0.929, 16.052], [9.723, 6.898, 14.755], [8.882, 9.06, 13.939], [2.147, 7.485, 16.043], [0.254, 1.706, 11.15], [3.856, 1.467, 12.261], [4.673, 7.516, 17.658], [10.178, 7.927, 13.487], [3.942, 2.898, 12.889], [8.731, 8.238, 15.265], [4.864, 0.658, 13.905], [9.389, 0.802, 12.913], [0.293, 1.174, 16.136], [1.495, 3.799, 13.213], [6.934, 0.405, 14.048], [1.347, 0.619, 14.521], [8.372, 3.745, 16.152]]}, "structure_after_r2SCAN": {"cell_angstrom": [10.5, 10.5, 28.0], "elements": "Si O O Si O O O O O O O O O O Si O O O O Si O Si O Si O O O Si O O Si O Si Si O O O O O Si O O Si Si Si Si Si O O O O O O Si Si O O O Si Si Si Si O O O O O O Si Si O O O O O Hf O O Hf Hf O O O Hf Hf O Hf O Hf O O Hf O O O O O O O O O O Hf Hf O Hf O Hf Hf Hf O O Hf O O O O O O O O Hf O O O O O O Hf O O Hf O Hf Hf O Hf O Hf Hf Hf O O O O O O Mg O Be Be Mg O O O Mg O O Be Be Be Mg O Mg Be O O Mg", "tags": "011000001100101101111111010100100110011011101011111001101100001100000110122221121212221222111222221221211121111121112211121121211222111122212122111111111111111111111111", "positions_angstrom": [[5.218, 5.362, 7.785], [1.748, 6.199, 11.177], [8.403, 3.77, 9.118], [4.324, 3.213, 5.896], [1.137, 1.319, 5.711], [6.629, 0.207, 5.914], [0.399, 10.289, 7.866], [4.559, 6.758, 7.226], [2.988, 4.495, 9.634], [0.829, 1.953, 18.802], [2.836, 3.386, 5.254], [2.194, 7.564, 6.442], [0.835, 8.286, 9.791], [7.838, 1.337, 8.031], [1.944, 3.352, 9.115], [9.888, 6.062, 9.799], [4.456, 1.588, 6.024], [8.81, 8.952, 9.388], [6.006, 9.007, 9.629], [2.788, 3.198, 15.448], [5.644, 5.547, 9.282], [4.614, 9.661, 9.161], [3.828, 10.317, 10.379], [6.904, 3.338, 11.861], [0.028, 6.51, 5.293], [4.606, 5.964, 14.811], [10.154, 7.907, 7.447], [0.362, 6.999, 10.736], [5.563, 3.87, 5.02], [4.366, 4.037, 7.318], [9.512, 2.393, 13.37], [4.326, 9.26, 6.073], [7.028, 4.199, 5.721], [9.665, 4.75, 8.897], [10.028, 7.469, 11.972], [3.38, 8.829, 8.438], [7.637, 2.713, 5.93], [7.591, 9.74, 11.62], [6.877, 4.875, 11.45], [1.472, 2.885, 5.99], [4.46, 6.057, 11.372], [7.058, 7.249, 10.865], [8.188, 10.27, 13.023], [0.607, 7.782, 6.123], [3.054, 5.258, 11.106], [0.201, 0.11, 6.244], [7.472, 8.746, 10.328], [5.646, 3.275, 12.951], [3.9, 3.988, 16.394], [5.734, 5.242, 17.197], [1.543, 0.339, 11.726], [1.792, 2.91, 7.582], [9.182, 0.542, 5.933], [6.011, 6.023, 10.764], [8.112, 2.172, 9.425], [9.522, 5.233, 7.343], [6.863, 2.34, 10.566], [2.225, 2.03, 10.067], [10.381, 8.952, 8.679], [7.81, 1.194, 6.429], [5.103, 0.162, 6.466], [3.623, 8.076, 7.012], [0.435, 3.822, 9.44], [9.324, 1.44, 10.079], [5.194, 0.178, 8.073], [0.514, 9.245, 5.409], [6.644, 5.122, 7.016], [0.252, 3.848, 5.517], [9.777, 5.136, 5.756], [2.919, 0.9, 11.103], [8.229, 3.117, 12.744], [8.309, 4.967, 5.034], [7.456, 7.652, 15.518], [5.626, 8.564, 20.988], [5.627, 5.845, 20.804], [2.129, 7.1, 22.385], [2.128, 5.846, 20.804], [9.054, 3.394, 17.869], [9.128, 5.384, 18.619], [5.624, 1.844, 22.377], [6.18, 10.289, 16.749], [3.874, 0.551, 22.742], [3.848, 9.863, 19.15], [7.375, 9.682, 21.274], [0.376, 4.437, 21.291], [2.123, 3.319, 20.995], [2.365, 9.42, 15.075], [7.372, 2.992, 22.811], [9.123, 1.844, 22.38], [9.126, 3.323, 20.998], [1.824, 4.128, 14.573], [9.118, 1.696, 18.806], [9.435, 2.36, 14.988], [7.375, 8.246, 22.807], [2.119, 0.596, 20.79], [9.13, 5.851, 20.81], [9.122, 0.597, 20.791], [2.128, 8.566, 20.987], [7.467, 4.999, 14.769], [0.373, 2.991, 22.813], [5.624, 0.594, 20.79], [2.923, 4.045, 12.239], [3.876, 4.434, 21.284], [2.072, 0.312, 18.653], [10.343, 7.095, 18.359], [6.014, 6.473, 18.744], [3.877, 8.248, 22.806], [0.363, 6.825, 16.381], [2.003, 3.757, 18.369], [5.618, 3.312, 18.085], [7.801, 7.176, 18.582], [3.882, 4.356, 19.085], [5.626, 7.098, 22.386], [7.493, 9.766, 19.169], [9.793, 8.648, 16.432], [1.877, 2.517, 16.609], [7.372, 0.55, 22.746], [3.879, 5.803, 22.758], [1.809, 5.368, 17.165], [7.158, 4.671, 19.177], [4.283, 9.599, 14.679], [3.877, 9.683, 21.27], [6.975, 1.897, 18.743], [1.79, 10.247, 16.824], [7.377, 5.803, 22.764], [9.145, 0.623, 17.183], [9.127, 8.569, 20.996], [0.326, 9.782, 19.146], [9.192, 8.81, 18.309], [5.626, 3.318, 20.992], [0.384, 5.804, 22.767], [2.122, 1.844, 22.378], [0.392, 4.548, 19.24], [5.665, 0.237, 18.584], [3.692, 6.137, 16.52], [9.185, 5.579, 16.584], [0.378, 9.685, 21.272], [0.371, 0.55, 22.747], [9.129, 7.101, 22.392], [5.685, 4.29, 14.905], [7.375, 4.437, 21.289], [1.115, 8.839, 13.584], [3.874, 2.992, 22.807], [0.381, 8.247, 22.806], [3.91, 2.515, 14.454], [0.347, 3.007, 12.645], [6.55, 2.859, 16.207], [5.769, 8.608, 15.805], [4.31, 1.785, 18.225], [1.03, 10.346, 13.127], [8.222, 6.3, 15.24], [7.481, 0.993, 15.919], [9.788, 6.95, 14.624], [8.964, 9.142, 13.852], [2.259, 7.525, 15.885], [0.328, 1.743, 11.041], [3.926, 1.506, 12.194], [4.809, 7.554, 17.507], [10.232, 7.989, 13.383], [4.031, 2.925, 12.833], [8.825, 8.298, 15.155], [4.981, 0.717, 13.81], [9.468, 0.844, 12.791], [0.403, 1.193, 16.005], [1.581, 3.825, 13.123], [7.029, 0.486, 13.941], [1.43, 0.644, 14.394], [8.504, 3.794, 16.006]]}, "run_times": ["melt and quench of 2 cells with the learned potential PET-MAD, 64 runs (168 atoms): 2,767 to 6,503 s each on 4 vCPUs (AMD EPYC, Intel Xeon).", "r²SCAN relaxation, 128 runs (168 atoms): 121 to 727 s each on 16 vCPUs (AMD EPYC, Intel Xeon).", "HSE06 single point, 4 runs (168 atoms): 395 to 955 s each on 16 vCPUs (AMD EPYC, Intel Xeon)."]}